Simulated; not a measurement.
{"formula": "Sr(NO2)2·H2O", "space_group": "P2_1", "property": "elastic stiffness", "method": {"name": "r²SCAN, from the stresses under strains of about 1% with the atoms relaxed, at 0 K", "program": "dft", "known_error": "In our tests of r²SCAN on semiconductors and insulators without moments, the bulk modulus was typically 6% from the measured one (167 crystals), and the shear modulus 4%, mostly too high (57)."}, "notes": ["The constants are the independent ones, in Voigt's notation, with x along a and y in the plane of a and b.", "The first three moduli are a polycrystal's, as Hill's means of Reuss's and Voigt's bounds, and they give the sound speeds and the Debye temperature. The hydrostatic bulk modulus is a single crystal's, in the limit of zero pressure. The minimum conductivity is Cahill's estimate of what vibrations alone would carry in the same solid fully disordered, at high temperature, and isn't the crystal's.", "An elastically stable crystal can still have unstable vibrations.", "The remaining notes are on the crystal's structure and ground state.", "The gap in r²SCAN is typically 20 to 30% too narrow, by our tests."], "structure": {"cell": {"a": 4.488, "b": 8.905, "c": 12.54, "beta": 99.05}, "sites": [["Sr", "2a", 0.0706, 0, 0.4301], ["Sr", "2a", 0.1216, 0.7769, 0.0786], ["N", "2a", -0.0054, 0.6831, 0.8099], ["N", "2a", 0.422, 0.3786, 0.7653], ["N", "2a", 0.4719, 0.0145, 0.0027], ["N", "2a", 0.4735, 0.7614, 0.4828], ["H", "2a", 0.0896, 0.5695, 0.2823], ["H", "2a", 0.151, 0.8845, 0.672], ["H", "2a", 0.1525, 0.4698, 0.1905], ["H", "2a", 0.3999, 0.0093, 0.6843], ["O", "2a", 0.0017, 0.7113, 0.7122], ["O", "2a", 0.0293, 0.7962, 0.8705], ["O", "2a", 0.1455, 0.3467, 0.7573], ["O", "2a", 0.205, 0.9815, 0.6427], ["O", "2a", 0.2251, 0.5622, 0.2286], ["O", "2a", 0.246, 0.2766, 0.5094], ["O", "2a", 0.2526, 0.4932, 0.9955], ["O", "2a", 0.3797, 0.1393, 0.9633], ["O", "2a", 0.3914, 0.6323, 0.5054], ["O", "2a", 0.4873, 0.4603, 0.6919]], "relaxed_in": "r²SCAN", "starting_structure": "a calculated one from the Materials Project"}, "values": {"bulk_modulus_GPa": 36.1, "shear_modulus_GPa": 16.8, "young_modulus_GPa": 43.6, "poisson_ratio": 0.3, "elastically_stable": true, "elastic_constants_GPa": {"C11": 67.3, "C12": 31.3, "C13": 19.9, "C22": 49.6, "C23": 25.3, "C33": 57.0, "C44": 15.2, "C55": 15.4, "C66": 24.1, "C15": 2.5, "C25": 1.6, "C35": 0.0, "C46": -1.0}, "density_g_per_cm3": 2.65, "hydrostatic_bulk_modulus_GPa": 35.8, "bulk_modulus_bounds_GPa": [35.8, 36.3], "shear_modulus_bounds_GPa": [16.2, 17.4], "universal_anisotropy_index": 0.4, "bulk_over_shear_modulus": 2.15, "young_moduli_along_x_y_z_GPa": [47.0, 30.0, 43.7], "linear_compressibilities_along_x_y_z_per_TPa": [6.96, 10.5, 10.4], "longitudinal_sound_speed_km_per_s": 4.7, "transverse_sound_speed_km_per_s": 2.52, "mean_sound_speed_km_per_s": 2.81, "debye_temperature_K": 362, "minimum_lattice_thermal_conductivity_W_per_m_K": 1.0}, "measured": ["Measured on Sr(NO2)2(H2O) (phase not stated): density 2.408 g/cm³ (273 K)."], "ground_state": {"method": "r²SCAN", "program": "dft", "energy_above_hull_meV_per_atom": 103, "magnetic_order": "none"}, "run_times": {"this_property": ["r²SCAN relaxation in a fixed cell for the elastic constants, 9 runs (40 atoms, 40 k-points): from 36 s (5 steps) to 72 s (8 steps) on 16 vCPUs, summing to 8.7 min."]}}